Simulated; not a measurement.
{"formula": "BiGaS3", "space_group": "Ama2", "property": "second-order optical susceptibility", "method": {"name": "r²SCAN perturbation theory to third order, for the electrons at low frequency with the ions held, on the structure from r²SCAN+rVV10", "program": "The DFT code, with our own scripts for the figures over directions", "known_error": "In our tests on 17 crystals with gaps over 1.5 eV in r²SCAN, a main entry was typically 15% from the one measured with infrared light and at worst 3 times it, in NaNO₂, and small entries were far rougher."}, "notes": ["The response has local fields but no excitons, and keeps r²SCAN's own gap, which is about 2.0 eV on its k-mesh, though a mesh can miss the band edges.", "d is half of χ⁽²⁾, in Voigt's notation with x, y and z along a, b and c. Symmetry, and Kleinman's at low frequency, gives the entries that aren't listed, and all change sign in the inverted crystal.", "A powder's d is Kurtz and Perry's root mean square over orientations, which ignores phase matching. The largest d is a size, without its sign.", "If spin–orbit coupling, which this response leaves out, makes the real gap narrower than r²SCAN's is without it, the electrons' response is probably larger.", "Where a cation has a lone pair, as Pb, Bi and Sn can, r²SCAN can greatly overstate the polar distortion, as it did in PbTiO₃ and Sn₂P₂S₆.", "The tests that give the known error had no compound of Bi.", "The remaining notes are on the crystal's structure and ground state.", "Without spin–orbit coupling, the gap in r²SCAN+rVV10 of a compound of Pb, Bi or Po can be far wider than the real one, as it is in PbTe and Bi₂Te₃.", "With spin–orbit coupling a gap in r²SCAN+rVV10 is usually too narrow, so it needn't be nearer the real one than the gap without."], "caution": "The crystal's structure or ground state is in some doubt; see the notes after the results.", "values": {"powder_d_pm_per_V": 12.8, "largest_d_with_pump_and_harmonic_polarised_alike_pm_per_V": 14.4, "light_polarised_for_that_d": "at θ = 58° from z and φ = 90° from x", "d_pm_per_V": {"d32": 13.7, "d31": 13.6, "d33": -8.84}, "refractive_indices_for_light_polarised": {"along a": 2.799, "along b": 2.342, "along c": 2.684}, "miller_ratio_pm_per_V": 0.064}, "structure": {"cell": {"a": 3.872, "b": 21.377, "c": 6.173}, "sites": [["Bi", "4b", 0.25, 0.1625, 0], ["Ga", "4b", 0.25, 0.3874, 0.0495], ["S", "4b", 0.25, 0.0693, 0.7074], ["S", "4b", 0.25, 0.2904, 0.2044], ["S", "4b", 0.25, 0.4103, 0.6973]], "relaxed_in": "r²SCAN+rVV10", "starting_structure": "a calculated one from the Alexandria database"}, "ground_state": {"method": "r²SCAN+rVV10", "program": "dft", "energy_above_hull_meV_per_atom": 43, "magnetic_order": "none"}, "notes_on_the_results": {"notes": ["Miller's ratio is the powder's d over the cube of the mean linear susceptibility. The run bounds its own numerical error at 0.01 pm/V in an entry of d.", "The remaining notes are on the crystal's structure and ground state.", "In a separate calculation of its elastic constants at 0 K, a strain lowered the structure's energy, so it came out mechanically unstable. These values are for it undistorted.", "Learned potentials relaxed some other structures of this formula and put them higher, and DFT didn't calculate them, so one may still be lower."]}, "run_times": {"this_property": ["r²SCAN DFPT Raman tensors and χ⁽²⁾ with their ground state (10 atoms, 96 k-points, 360-point k-mesh for the density and further k-points of its own for the field's response): 3.3 min on 16 vCPUs (AMD EPYC)."]}}